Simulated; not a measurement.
{"formula": "Co3Ni7", "space_group": "Amm2", "property": "magnetocrystalline anisotropy and orbital moments", "method": {"name": "r²SCAN with spin–orbit coupling, in the projected form, by second variation, summed by tetrahedra", "program": "dft", "known_error": "On 20 ferromagnetic metals in our tests, given their measured structures and orders, it had the measured easy direction for 16 and the anisotropy constant within a factor of two for 10, but another order can reverse its sign. r²SCAN has no unique form for spins that can tilt. On 60 random magnets with small cells, in the DFT code but with smearing, older PAW data and coarser k-meshes, the spin–orbit part in its multicollinear form, which we trust less, differed from the projected form's by a median of 21%, and had the other sign for 6. In the projected form, second variation came within 10% of self-consistent runs for 56 of the 58 of those that had both."}, "notes": ["The anisotropy field is 2K/M, the magnetic hardness is √(K/μ₀M²), and the bound on the energy product is for a coercivity as large as that field.", "The anisotropy is for 0 K, and includes the dipolar energy. We haven't tested the orbital moments against measurements.", "An element's sites are numbered as they come in the structure.", "The remaining notes are on the crystal's structure and ground state.", "r²SCAN puts the magnetic metals Cr, Fe and Co too low in energy beside many of their compounds, so one that has been made can seem unstable, most of all where that element is among its competing phases.", "r²SCAN can give a metal moments that are too large, or that the real one lacks, and can choose the wrong order."], "structure": {"cell": {"a": 3.519, "b": 3.522, "c": 17.101}, "sites": [["Co", "2a", 0, 0, 0], ["Co", "2a", 0, 0, 0.4012], ["Co", "2b", 0.5, 0, 0.0978], ["Ni", "2a", 0, 0, 0.1988], ["Ni", "2a", 0, 0, 0.5999], ["Ni", "2a", 0, 0, 0.7998], ["Ni", "2b", 0.5, 0, 0.3012], ["Ni", "2b", 0.5, 0, 0.4995], ["Ni", "2b", 0.5, 0, 0.6989], ["Ni", "2b", 0.5, 0, 0.8996]], "relaxed_in": "r²SCAN", "starting_structure": "a calculated one from the Alexandria database"}, "values": {"anisotropy_constant_MJ_per_m3": 0.089, "anisotropy_energy_meV_per_magnetic_atom": 0.0059, "easy_axis": "a", "hard_axis": "c", "direction_is_clear_of_the_k_point_error": true, "anisotropy_field_T": 0.19, "magnetic_hardness_parameter": 0.28, "bound_on_the_energy_product_kJ_per_m3": 150, "spin_magnetisation_T": 1.18, "orbital_moments_μB": {"spins along a": {"Co1": 0.077, "Co2": 0.085, "Co3": 0.08, "Ni1": 0.053, "Ni2": 0.045, "Ni3": 0.049, "Ni4": 0.054, "Ni5": 0.046, "Ni6": 0.047, "Ni7": 0.049}, "spins along b": {"Co1": 0.078, "Co2": 0.078, "Co3": 0.084, "Ni1": 0.051, "Ni2": 0.048, "Ni3": 0.048, "Ni4": 0.05, "Ni5": 0.045, "Ni6": 0.049, "Ni7": 0.045}}}, "ground_state": {"method": "r²SCAN", "program": "dft", "energy_above_hull_meV_per_atom": 11, "magnetic_order": "ferromagnetic"}, "notes_on_the_results": {"notes": ["Spin–orbit coupling is added to the collinear state by second variation. In r²SCAN the spin moments within atomic spheres are Co1 2.01, Co2 2.03, Co3 2.03, Ni1 0.79, Ni2 0.77, Ni3 0.80, Ni4 0.80, Ni5 0.79, Ni6 0.81, Ni7 0.77 μB. The magnetic atoms are taken to be those of Co1, Co2, Co3, Ni1, Ni2, Ni3, Ni4, Ni5, Ni6 and Ni7.", "The easiest direction is a. Spins along b cost 0.0059 meV per magnetic atom more, and along c, the hardest, 0.0424. The barrier between the first two is K = 0.089 MJ/m³, to within about 0.026 from the k-points and how they are summed.", "In meV per magnetic atom, the energy along b less that along a is made of +0.0053 from spin–orbit coupling in second variation with smearing, +0.0005 from removing the smearing and +0.0001 from the dipolar fields between the atoms (without a sample's shape). Half the change in each element's spin–orbit energy is Co +0.0019, Ni +0.0031. That splits what two elements cause together equally between them, and would add up to the first part if second order were exact.", "Orbital moments are means over a site's atoms, projected on orthogonalised (Löwdin) atomic orbitals, in second variation, and positive where parallel to the atom's spin.", "The dipolar part is summed over the spin density of the run without spin–orbit coupling. It leaves out each atom's field on itself, taking an atom to be all the points that lie nearest to it.", "In its projected form, r²SCAN sees the spin density only along the direction that is being tested, so a tilt of the spins away from that direction has no exchange field.", "The finest k-mesh has 13,365 points. The directions' energies are summed on it by tetrahedra, which have no smearing but converge more slowly with the k-mesh. The density, the spin and orbital moments and the elements' shares have a Gaussian smearing of 0.1 eV. The PAW data and the cutoff, of 561 eV, are the defaults of the DFT code."]}, "run_times": {"this_property": ["r²SCAN single point (10 atoms, 495 k-points, spin-polarised): 2.1 min on 8 vCPUs (Intel Xeon).", "NumPy and SciPy, dipolar sum over the spin density: 7 s on 8 vCPUs (Intel Xeon).", "r²SCAN single point with force-theorem magnetic anisotropy, continued from the converged state, 2 runs (10 atoms, 495 k-points, spin-polarised): 9.9 min (3,960-point k-mesh for the non-self-consistent bands) and 20 min (13,365-point k-mesh for the non-self-consistent bands) on 8 vCPUs (Intel Xeon).", "Together these used 4.3 vCPU-hours."]}}